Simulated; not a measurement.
{"formula": "LaTaO4", "space_group": "I4_1/a", "property": "lattice thermal conductivity", "of": {"temperature_K": 600}, "method": {"name": "the phonons' Boltzmann equation by relaxation times, with three-phonon and isotope scattering, and wave-like tunnelling between branches, on forces from r²SCAN", "program": "The DFT code and phono3py 4.13, with our own scripts for the force constants", "known_error": "In our tests near 300 K, some in PBEsol, crystals that were too anharmonic for this method or had imaginary modes came out at 0.3 to 4 times the measured value."}, "notes": ["The crystal is taken as perfectly ordered, and any mixing of its elements on one kind of site, as in a solid solution, would usually lower the conductivity, and greatly if their masses differ widely.", "Wavevectors q are in the reciprocal axes of the conventional cell.", "The values leave out spin–orbit coupling.", "The remaining notes are on the crystal's structure and ground state.", "In a wide-gap oxide of Ti, V, Nb, Ta, Mo or W, the gap in r²SCAN is typically 0 to 15% below the measured edge of absorption, by our tests."], "caution": "Some of these results are doubtful; see the notes after them.", "values": {"conductivity_W_per_m_K": null}, "structure": {"origin_choice": 2, "cell": {"a": 5.408, "c": 11.606}, "sites": [["La", "4a", 0, 0.25, 0.125], ["Ta", "4b", 0, 0.25, 0.625], ["O", "16f", 0.1621, 0.0079, 0.7116]], "relaxed_in": "r²SCAN", "starting_structure": "a calculated one from the Alexandria database"}, "ground_state": {"method": "r²SCAN", "program": "dft", "energy_above_hull_meV_per_atom": 13, "magnetic_order": "none"}, "notes_on_the_results": {"notes": ["The conductivity isn't settled, since the fitted force constants give imaginary phonons, among them one of 18i cm⁻¹ at q = (1/9, 1/3, 0) (in the Brillouin zone of I4_1/a), with 54% of its kinetic energy on Ta, 24% on La and 22% on O, so the crystal may be unstable at 0 K in this method, though the error from the fit or the k-points can be as large in a soft mode.", "With the imaginary modes simply left out, phono3py gives 1.6 W/(m K) at 600 K, as a mean over directions, with principal values from 1.5 to 1.7. That is by relaxation times and tunnelling, and without four-phonon scattering. It may be far off, and counts as no value. In our test in DFT, five real crystals with modes of up to 110i cm⁻¹ came out at 0.3 to 1.9 times their measured conductivities.", "Its harmonic spectrum, by frozen waves, leaves it unsettled whether any mode is imaginary. The lowest came out at 9i cm⁻¹ at q = (1/8, 1/4, 1/8).", "The remaining notes are on the crystal's structure and ground state.", "The crystal lies 13 meV per atom above another structure of this formula, a measured one (COD 1528966) in space group P2_1/c."]}, "run_times": {"this_property": ["Drawing of randomly displaced supercells: 2 s on 4 vCPUs (AMD EPYC).", "r²SCAN single point, 102 runs: from 7 s (36 atoms, 4 k-points) to 29 s (48 atoms, 2×2×2 k-mesh) on 4 vCPUs (AMD EPYC), summing to 34 min.", "r²SCAN single point, 20 runs: from 9 s (60 atoms, 6 k-points) to 20 s (60 atoms, 12 k-points) on 16 vCPUs (AMD EPYC), summing to 3.7 min.", "r²SCAN DFPT permittivity and Born charges with their ground state (12 atoms, 75 k-points, further k-points of its own for the field's response): 13 s on 16 vCPUs (AMD EPYC).", "phono3py, harmonic phonons, after a fit of force constants to given forces (12 atoms, 810 q-points): 51 s on 16 vCPUs (AMD EPYC).", "phono3py, phonon Boltzmann transport by relaxation times with three-phonon scattering, after a fit of force constants to given forces (12 atoms, 810 q-points): 3.3 min on 16 vCPUs (AMD EPYC).", "Together these used 4.4 vCPU-hours."]}}